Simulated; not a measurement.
{"formula": "Mn3Co4Al", "space_group": "I4/mmm", "property": "relaxed structure and formation energy", "method": {"name": "r²SCAN", "program": "dft", "known_error": "On magnetic metals in our tests, it missed measured formation enthalpies by 0.08 eV per atom and volumes by 2% on average. Its competing phases and elements may have used one too. Put on one zero, their energies agreed within 0.13 meV per atom in nine of ten, but about one magnetic run in fifty ended in another state."}, "notes": ["A learned potential took the relaxation's first steps, and DFT finished it. No distortion of lower symmetry was looked for, except any that an order of spins or orbitals brings, so the crystal may be unstable against one.", "The hull is built from a list of measured and predicted phases of these elements, in the same method. Most of those were relaxed by a learned potential and then loosely by DFT, which in a few left the potential's cell as it was.", "In our tests the cohesive energies of 22 transition metals missed by 0.4 eV per atom on average, and a compound carries its elements' errors in proportion.", "The states at the Fermi level are averaged over about 0.1 eV.", "A label such as Mn1 counts that element's sites, in the structure's order.", "The formation energy is relative to antiferromagnetic δ-Mn (lower in r²SCAN than its usual form), ferromagnetic fcc Co (lower in r²SCAN than its usual form) and fcc Al.", "Our list of phases has no other structure of this formula, so none was compared.", "r²SCAN puts the magnetic metals Cr, Fe and Co too low in energy beside many of their compounds, so one that has been made can seem unstable, most of all where that element is among its competing phases. In our tests, the formation energies of CoSb, Co₂P, Zr₂Co, HfCo₂, FeGe, FeSi and Cr₃Si lay about 0.1 to 0.2 eV per atom above measured ones, but those of Pt's alloys with Cr or Fe (CrPt₃, FePt, FePt₃ and Fe₃Pt) lay about as far below.", "r²SCAN can give a metal moments that are too large, or that the real one lacks, and can choose the wrong order.", "r²SCAN's large moments on Mn made several metals' volumes over 5% too large in our tests."], "values": {"formation_energy_eV_per_atom": -0.231, "energy_above_hull_meV_per_atom": 45, "cohesive_energy_eV_per_atom": 4.25, "band_gap_eV": 0.0, "states_at_fermi_level_per_eV_per_atom": 0.52, "unenhanced_sommerfeld_coefficient_mJ_per_K2_per_mol_of_atoms": 1.24, "density_g_per_cm3": 7.79, "volume_Å3_per_atom": 11.39, "magnetic_order": "ferromagnetic", "kind_of_order_is_decided_in_this_method": true, "net_moment_μB_per_formula_unit": 12.02, "dimensions_of_bonding": 3, "is_polar": false, "nearest_neighbours_Å": {"Mn–Co": 2.43, "Co–Al": 2.47}, "neighbours": {"Mn1": "8 Co at 2.47 Å, 4 Al at 2.83 Å and 2 Mn at 2.85 Å", "Mn2": "8 Co (4 at 2.43 and 4 at 2.44 Å), 5 Mn (4 at 2.83 and 1 at 2.85 Å) and 1 Al at 2.84 Å", "Co": "6 Mn (2 at 2.43, 2 at 2.44 and 2 at 2.47 Å), 2 Al at 2.47 Å and 6 Co (1 at 2.78, 4 at 2.83 and 1 at 2.91 Å)", "Al": "8 Co at 2.47 Å and 6 Mn (4 at 2.83 and 2 at 2.84 Å)"}, "lowest_mixture_of_other_formulas": [{"formula": "MnCo2", "space_group": "Cmmm", "share_of_atoms": 0.375, "formation_energy_eV_per_atom": -0.151, "structure_is_from": "our own calculations"}, {"formula": "Mn2Co", "space_group": "I4/mmm", "share_of_atoms": 0.375, "formation_energy_eV_per_atom": -0.227, "structure_is_from": "our own calculations"}, {"formula": "CoAl", "space_group": "Pm-3m", "share_of_atoms": 0.25, "formation_energy_eV_per_atom": -0.537, "structure_is_from": "the Materials Project"}], "energy_above_that_mixture_meV_per_atom": 45}, "structure": {"cell": {"a": 4, "c": 11.385}, "sites": [["Mn", "2a", 0, 0, 0], ["Mn", "4e", 0, 0, 0.2507], ["Co", "8g", 0, 0.5, 0.1279], ["Al", "2b", 0, 0, 0.5]], "relaxed_in": "r²SCAN", "before_relaxation": {"source": "a calculated one from the Alexandria database", "space_group": "I4/mmm", "cell": {"a": 4.022, "c": 11.452}, "sites": [["Mn", "2a", 0, 0, 0], ["Mn", "4e", 0, 0, 0.2508], ["Co", "8g", 0, 0.5, 0.1284], ["Al", "2b", 0, 0, 0.5]]}}, "notes_on_the_results": {"notes": ["The relaxed crystal is itself among the listed phases, one from Alexandria."]}, "run_times": {"relaxation_and_ground_state": ["The learned potential PET-OMat, first guess at the structure, which DFT may not use (8 atoms): 7 s on 4 vCPUs (Intel Xeon).", "r²SCAN single point, 9 runs (spin-polarised): from 8 s (8 atoms, 512 k-points, light settings) to 22 s (16 atoms, 256 k-points, light settings) on 4 vCPUs, summing to 2.5 min.", "r²SCAN single point, 9 runs (16 atoms, spin-polarised): from 8 s to 28 s (both of those: 256 k-points, light settings) on 16 vCPUs, summing to 2.3 min.", "r²SCAN relaxation, 5 runs (spin-polarised): from 27 s (8 atoms, 400 k-points, 6 steps) to 65 s (16 atoms, 200 k-points, 8 steps) on 4 vCPUs, summing to 3.6 min.", "r²SCAN relaxation (16 atoms, 192 k-points, spin-polarised, 2 steps): 17 s on 16 vCPUs (Intel Xeon).", "r²SCAN single point (8 atoms, 512 k-points, spin-polarised, light settings): 2.8 min on 4 vCPUs (AMD EPYC 9R45).", "r²SCAN single point, 2 runs (spin-polarised, light settings): 1.7 min (16 atoms, 256 k-points) and 2.0 min (8 atoms, 512 k-points) on 16 vCPUs.", "r²SCAN single point, with its SCF unconverged, 2 runs (spin-polarised, light settings): 2.9 min (8 atoms, 512 k-points) and 4.6 min (16 atoms, 256 k-points) on 4 vCPUs.", "r²SCAN single point with band energies, 2 runs (8 atoms, 864 k-points, spin-polarised): 20 s (bands at 7 k-points) and 26 s (bands at 187 k-points) on 4 vCPUs (Intel Xeon).", "Together these used 2.8 vCPU-hours."]}}